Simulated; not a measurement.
{"formula": "Sb2Te2Se", "space_group": "R-3m", "property": "relaxed structure and ground state", "method": {"name": "PBEsol", "program": "dft", "in_general": "The crystal is relaxed with density functional theory in a plane-wave PAW code, using PBEsol, a GGA functional, with spin. DFT starts from a learned potential's guess (PET-MAD or PET-OMat) where that lies near the starting structure, and from the starting structure too where the guess goes far. A few collinear magnetic orders are tried wherever a moment survives, and the relaxation keeps the starting symmetry unless such an order lowers it. All this is at 0 K, for perfectly ordered crystals, without zero-point energy, spin–orbit coupling, a Hubbard U or long-range dispersion forces."}, "values": {"volume_Å3_per_atom": 29.81, "density_g_per_cm3": 6.43, "formation_energy_eV_per_atom": -0.183, "band_gap_eV": 0.0, "magnetic_order": "none"}, "structure": {"cell": {"a": 4.181, "c": 29.538}, "sites": [["Sb", "6c", 0, 0, 0.3931], ["Te", "6c", 0, 0, 0.2147], ["Se", "3a", 0, 0, 0]], "relaxed_in": "PBEsol", "starting_structure": "a measured one from the Crystallography Open Database", "before_relaxation": {"space_group": "R-3m", "cell": {"a": 4.188, "c": 29.937}, "sites": [["Sb", "6c", 0, 0, 0.3942], ["Te", "6c", 0, 0, 0.2146], ["Se", "3a", 0, 0, 0]]}}, "measured": ["Measured at 302 K: a = 4.188 Å and c = 29.937 Å (Anderson and Krause, Acta Crystallographica B, 1974; COD 9007591). The relaxed volume is 1.7% smaller. In the measured cell, the relaxed fractional coordinates put every atom within 0.04 Å of its measured place."], "notes_on_the_results": {"notes": ["Relaxed Sb₂Te₂Se: space group R-3m, 5 atoms in the primitive cell, 29.81 Å³ per atom, 6.43 g/cm³", "Neighbours: Sb has 3 Te at 2.97 Å and 3 Se at 2.99 Å [SbTe₃Se₃ octahedron]. Te has 3 Sb at 2.97 Å. Se has 6 Sb at 2.99 Å.", "The strongest bonds, judged by their lengths, form layers, and the shortest contact between those is Te–Te at 3.73 Å.", "DFT ends in this structure both from the starting structure and from a learned potential's guess.", "Formation energy: −0.183 eV per atom, from rhombohedral Sb (space group R-3m), trigonal Te (space group P3_121) and trigonal Se (space group P3_121).", "Magnetism: no moments survive from a start with parallel spins.", "Band gap (PBEsol): none, or under 0.05 eV, as the valence and conduction bands touch or nearly do. They are at most 0.01 eV apart, and the search goes no further. The density of states at the Fermi level, averaged over about 0.1 eV, is under 0.02 per eV per atom."]}, "run_times": {"this_calculation": ["PBEsol single point, 4 runs (5 atoms): from 4 s (100 k-points, light settings) to 6 s (100 k-points, spin-polarised) on 4 vCPUs (AMD EPYC), summing to 21 s.", "PBEsol relaxation, 4 runs (5 atoms): from 6 s (100 k-points, 5 steps) to 8 s (338 k-points, 6 steps) on 4 vCPUs (AMD EPYC), summing to 28 s.", "PBEsol single point with band energies, 6 runs (5 atoms, 200 k-points): from 5 s (bands at 13 k-points) to 8 s (bands at 88 k-points) on 4 vCPUs (AMD EPYC), summing to 36 s.", "PBEsol single point with band energies (5 atoms, 200 k-points, bands at 596 k-points): 7 s on 16 vCPUs (AMD EPYC).", "Together these used 7.5 vCPU-minutes."]}}